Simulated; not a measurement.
{"formula": "YCuSi", "space_group": "P-6m2", "property": "plasma frequency and Fermi velocity", "method": {"name": "r²SCAN", "program": "The DFT code and BoltzTraP2 26.3.1", "known_error": "In our tests on 28 metals, its plasma frequencies missed the measured ones by 13% in the median and were mostly too high, most of all in the magnets Fe and FeSn, at 1.7 and 2.6 times the measured."}, "notes": ["BoltzTraP2 interpolated the bands from 270 irreducible k-points. The sums over the Fermi surface are at 300 K, without spin–orbit coupling. The plasma frequency is Drude's, unscreened. All electrons are taken to have one mean free path λ, which isn't calculated. Correlations that make electrons heavier are left out."], "structure": {"cell": {"a": 4.01, "c": 4.056}, "sites": [["Y", "1a", 0, 0, 0], ["Cu", "1d", "1/3", "2/3", 0.5], ["Si", "1f", "2/3", "1/3", 0.5]], "relaxed_in": "r²SCAN", "starting_structure": "a calculated one from the Materials Project"}, "values": {"plasma_frequency_eV": 4.36, "rms_fermi_velocity_1e5_m_per_s": 5.22, "resistivity_times_mean_free_path_1e-16_ohm_m2": 14.6, "lowest_plasma_frequency_eV": 3.61, "highest_plasma_frequency_eV": 4.69, "resistivity_times_mean_free_path_along_best_axis_1e-16_ohm_m2": 13.7, "resistivity_times_mean_free_path_along_worst_axis_1e-16_ohm_m2": 16.7}, "ground_state": {"method": "r²SCAN", "program": "dft", "energy_above_hull_meV_per_atom": 24, "magnetic_order": "none"}, "notes_on_the_results": {"notes": ["The plasma frequency is 4.69 eV in the ab plane and 3.61 along c, with a root mean square of 4.36. On their own k-mesh, these sums have 0.50 states per eV and atom at the Fermi level.", "The resistivity times λ is 13.7 × 10⁻¹⁶ Ω m² in the ab plane and 16.7 along c, with a harmonic mean of 14.6.", "The remaining notes are on the crystal's structure and ground state.", "The crystal lies 24 meV per atom above another structure of this formula, a measured one (COD 1542223) in space group P6_3/mmc."]}, "run_times": {"this_property": ["r²SCAN single point with band energies, 3 runs (3 atoms, 10×10×10 k-mesh): from 14 s (bands at 133 k-points) to 16 s (bands at 270 k-points) on 4 vCPUs (Intel Xeon), summing to 45 s.", "BoltzTraP2, band interpolation and Boltzmann transport, 2 runs (3 atoms, 4 bands): 9 s (133 irreducible k-points) and 10 s (270 irreducible k-points) on 4 vCPUs (Intel Xeon).", "Together these used 4.3 vCPU-minutes."]}}